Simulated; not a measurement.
{"material": "amorphous B₀.₅Si₀.₅O₀.₃₉N₀.₉₁ on InGaAs₂", "family": "amorphous insulators on silicon, germanium and other cubic channels", "design": {"channel": "InGaAs2", "host": "Si", "guest": "B", "share": 0.5, "nitrogen": 0.7}, "what": "one cell of amorphous B₀.₅Si₀.₅O₀.₃₉N₀.₉₁", "formula": "B30N54O24Si30", "method": "Quenched from the melt with the learned potential PET-MAD, which also gave the vibrations, and relaxed with its cell in r²SCAN (our DFT code). The gap with vibrations is from one snapshot, so its difference from the gap at rest is noisy. A gap is at Γ. It passes over one filled level for every 20 anions, and up to as many empty ones that are spread over fewer than ten atoms. The optical permittivity is from r²SCAN in VASP.", "check_against_measurements": {"summary": "This method failed its check, against internal photoemission from one group on 12 channels and photoemission from seven groups on silicon. Between channels, a change in the insulator's conduction edge over the channel's valence edge was 0.68 eV off (root mean square), where 0.5 was allowed and predicting no change gives 0.70. A change of insulator was 0.69 eV off for electrons, against 0.64, and 0.87 for holes, against 0.92. Without silica, both were about twice as far off as predicting no change. Against internal photoemission, the conduction edges of insulators other than silica lay 0.5 eV too low on silicon, on average, and 0.5 eV too high on germanium. Barriers for holes were 0.7 eV too high on average, and Al₂O₃'s and HfO₂'s on silicon 0.9 to 2.3 eV too high. Nine of the alloy channels weren't compared, SiGe among them. The channel's gap, which the barrier for electrons subtracts, is unchecked, as are the density, the permittivity and the bonds.", "properties": {}}, "caveats": ["By our own rule, a cell is partly crystallised if its cations' strongest Bragg peak is over half a perfect crystal's. Glassy ones have 0.15 to 0.4 of it, and some lie between.", "The hybrid's gaps of these glasses can miss those of real films by about 2 eV either way. Silica's is 9.9 eV against a measured 8.9 (Afanas'ev and Stesmans, 2000)."], "quench_ps": 14.1, "partly_crystallised": false, "density_g_cm3": 2.415, "optical_permittivity_zz": 3.046, "gap_ev": {"r2scan": 3.908, "hse06": 4.767, "dielectric_dependent_pbe0": 6.233, "dielectric_dependent_pbe0_with_vibrations": 5.62}, "cations": {"B": {"anions_around": 2.967, "median_bond_angstrom": 1.436}, "Si": {"anions_around": 4.033, "median_bond_angstrom": 1.721}}, "largest_force_left_ev_angstrom": 0.024, "structure_from_learned_potential": {"lattice_angstrom": [[11.71, 0.0, 0.0], [0.0, 11.71, 0.0], [0.0, 0.0, 11.71]], "sites_fractional": [["O", 0.2985, 0.1172, 0.01], ["B", 0.405, 0.1317, 0.5917], ["N", 0.115, 0.1688, 0.585], ["O", 0.4735, 0.2429, 0.3612], ["N", 0.3437, 0.3859, 0.4231], ["B", 0.213, 0.6873, 0.7361], ["Si", 0.8496, 0.8874, 0.919], ["B", 0.3107, 0.8461, 0.8489], ["B", 0.7409, 0.5537, 0.7752], ["N", 0.9065, 0.8179, 0.632], ["O", 0.0063, 0.3784, 0.5631], ["O", 0.8571, 0.9652, 0.8038], ["N", 0.807, 0.2062, 0.1055], ["B", 0.5836, 0.6139, 0.8775], ["O", 0.3838, 0.196, 0.685], ["N", 0.3181, 0.7447, 0.7851], ["N", 0.8575, 0.8114, 0.3925], ["N", 0.4395, 0.0372, 0.287], ["B", 0.6945, 0.2184, 0.1551], ["N", 0.1201, 0.677, 0.3183], ["Si", 0.1005, 0.7747, 0.9051], ["B", 0.2264, 0.3566, 0.4415], ["B", 0.1823, 0.6041, 0.2592], ["Si", 0.0311, 0.2604, 0.5019], ["O", 0.9944, 0.5879, 0.6079], ["N", 0.5092, 0.7231, 0.6305], ["Si", 0.9786, 0.771, 0.3082], ["O", 0.3494, 0.7084, 0.0718], ["N", 0.9247, 0.1829, 0.4382], ["B", 0.6458, 0.8154, 0.8775], ["Si", 0.9755, 0.7314, 0.0598], ["Si", 0.8189, 0.5781, 0.1597], ["N", 0.3443, 0.3598, 0.8094], ["N", 0.1231, 0.691, 0.0238], ["N", 0.5094, 0.7963, 0.4447], ["B", 0.2638, 0.6698, 0.5432], ["N", 0.0446, 0.0943, 0.28], ["N", 0.1615, 0.2526, 0.4077], ["Si", 0.2004, 0.798, 0.3634], ["N", 0.4314, 0.4087, 0.2353], ["O", 0.1239, 0.4395, 0.7469], ["O", 0.8897, 0.0504, 0.5991], ["N", 0.269, 0.5099, 0.9438], ["B", 0.5639, 0.8141, 0.5559], ["Si", 0.715, 0.0647, 0.3267], ["N", 0.6727, 0.539, 0.1976], ["Si", 0.9309, 0.9495, 0.688], ["O", 0.4684, 0.4022, 0.007], ["N", 0.6373, 0.3267, 0.1482], ["B", 0.6872, 0.5802, 0.5571], ["Si", 0.4046, 0.4613, 0.8978], ["N", 0.5951, 0.567, 0.4605], ["O", 0.8164, 0.9762, 0.0217], ["N", 0.3869, 0.9243, 0.896], ["N", 0.8455, 0.6163, 0.7865], ["N", 0.9775, 0.8273, 0.9461], ["Si", 0.6411, 0.0349, 0.5699], ["O", 0.962, 0.1296, 0.9543], ["B", 0.794, 0.6537, 0.9116], ["N", 0.6803, 0.5112, 0.6658], ["Si", 0.4841, 0.6577, 0.4988], ["N", 0.6938, 0.5669, 0.8916], ["B", 0.3319, 0.1781, 0.102], ["N", 0.3518, 0.601, 0.4857], ["B", 0.7052, 0.4264, 0.1619], ["Si", 0.1689, 0.1698, 0.2767], ["Si", 0.1339, 0.295, 0.0787], ["Si", 0.4962, 0.3347, 0.1249], ["N", 0.668, 0.8859, 0.5691], ["O", 0.2395, 0.0743, 0.8086], ["B", 0.9366, 0.1184, 0.3311], ["N", 0.0669, 0.005, 0.7254], ["N", 0.5563, 0.7341, 0.8674], ["O", 0.5168, 0.829, 0.197], ["B", 0.421, 0.3455, 0.3399], ["B", 0.7965, 0.7232, 0.3266], ["O", 0.2382, 0.7749, 0.496], ["N", 0.4812, 0.5588, 0.8268], ["B", 0.2066, 0.1691, 0.5074], ["Si", 0.6376, 0.076, 0.8285], ["N", 0.4503, 0.1929, 0.1307], ["Si", 0.459, 0.6942, 0.7661], ["N", 0.0831, 0.8819, 0.3503], ["Si", 0.797, 0.8076, 0.5281], ["O", 0.9117, 0.3375, 0.9403], ["Si", 0.8926, 0.6666, 0.6586], ["O", 0.6631, 0.0911, 0.6949], ["B", 0.8463, 0.1131, 0.5082], ["B", 0.1094, 0.9907, 0.3053], ["B", 0.0694, 0.1296, 0.6913], ["N", 0.2111, 0.6199, 0.6393], ["O", 0.7314, 0.1445, 0.9012], ["N", 0.3134, 0.8413, 0.2756], ["N", 0.864, 0.6421, 0.034], ["Si", 0.8283, 0.1115, 0.9981], ["N", 0.676, 0.7231, 0.3115], ["N", 0.4932, 0.0937, 0.8679], ["N", 0.614, 0.9341, 0.8645], ["N", 0.0215, 0.3145, 0.1525], ["N", 0.73, 0.1002, 0.4716], ["N", 0.5046, 0.0784, 0.5361], ["B", 0.3307, 0.969, 0.2782], ["Si", 0.5843, 0.8317, 0.3213], ["O", 0.8461, 0.0629, 0.285], ["B", 0.4179, 0.3029, 0.7245], ["Si", 0.0035, 0.2467, 0.8897], ["O", 0.9811, 0.8095, 0.1725], ["B", 0.5955, 0.4294, 0.6786], ["Si", 0.3527, 0.0697, 0.8926], ["N", 0.7758, 0.6642, 0.56], ["Si", 0.4031, 0.7504, 0.1968], ["N", 0.3182, 0.1267, 0.5015], ["Si", 0.2459, 0.613, 0.0466], ["N", 0.7565, 0.7793, 0.9058], ["N", 0.8784, 0.6487, 0.2742], ["N", 0.4529, 0.6202, 0.259], ["O", 0.6556, 0.944, 0.3366], ["O", 0.1099, 0.7024, 0.7905], ["N", 0.2369, 0.2364, 0.1618], ["N", 0.1373, 0.3009, 0.934], ["N", 0.8245, 0.4328, 0.1413], ["N", 0.2578, 0.5486, 0.1897], ["B", 0.16, 0.9896, 0.7985], ["B", 0.5099, 0.1155, 0.2094], ["B", 0.3839, 0.5245, 0.2305], ["N", 0.6341, 0.1274, 0.2197], ["Si", 0.0987, 0.4945, 0.6158], ["Si", 0.2082, 0.4029, 0.8496], ["N", 0.2282, 0.0335, 0.2905], ["Si", 0.4352, 0.1165, 0.4108], ["O", 0.1885, 0.8867, 0.8651], ["N", 0.1926, 0.4527, 0.509], ["O", 0.017, 0.2113, 0.7569], ["N", 0.5217, 0.3495, 0.6878], ["B", 0.3085, 0.4896, 0.4794], ["Si", 0.6026, 0.5976, 0.3078], ["B", 0.5005, 0.9674, 0.8796], ["Si", 0.8956, 0.3256, 0.084]]}, "structure_after_r2scan": {"lattice_angstrom": [[11.79, -0.075, -0.214], [-0.075, 11.844, 0.01], [-0.214, 0.01, 11.365]], "sites_fractional": [["O", 0.2999, 0.1072, 0.0159], ["B", 0.4081, 0.131, 0.5945], ["N", 0.1178, 0.17, 0.5905], ["O", 0.4724, 0.2453, 0.365], ["N", 0.339, 0.3843, 0.4216], ["B", 0.2092, 0.6892, 0.7299], ["Si", 0.8522, 0.8879, 0.9239], ["B", 0.3109, 0.843, 0.8528], ["B", 0.7408, 0.5549, 0.7775], ["N", 0.9065, 0.8168, 0.6381], ["O", 0.0048, 0.3774, 0.5521], ["O", 0.8555, 0.9677, 0.8072], ["N", 0.8121, 0.209, 0.1156], ["B", 0.583, 0.6151, 0.8787], ["O", 0.3927, 0.1937, 0.6914], ["N", 0.3156, 0.7454, 0.7828], ["N", 0.855, 0.8179, 0.3941], ["N", 0.4328, 0.0444, 0.2775], ["B", 0.6973, 0.2211, 0.1561], ["N", 0.1274, 0.6752, 0.3176], ["Si", 0.0999, 0.7736, 0.903], ["B", 0.2222, 0.3558, 0.437], ["B", 0.1872, 0.6015, 0.2611], ["Si", 0.0311, 0.2575, 0.4994], ["O", 0.9875, 0.5847, 0.6044], ["N", 0.5066, 0.7264, 0.6295], ["Si", 0.9747, 0.776, 0.3133], ["O", 0.3442, 0.7078, 0.062], ["N", 0.9243, 0.1767, 0.4358], ["B", 0.6474, 0.8145, 0.883], ["Si", 0.979, 0.7288, 0.0597], ["Si", 0.8224, 0.5781, 0.1649], ["N", 0.3423, 0.3601, 0.8066], ["N", 0.1204, 0.686, 0.0229], ["N", 0.5099, 0.7943, 0.4375], ["B", 0.2657, 0.6684, 0.5374], ["N", 0.0409, 0.088, 0.2772], ["N", 0.1585, 0.2497, 0.4071], ["Si", 0.2032, 0.7981, 0.3589], ["N", 0.4382, 0.4135, 0.2391], ["O", 0.1218, 0.4385, 0.7398], ["O", 0.8884, 0.0466, 0.5993], ["N", 0.2677, 0.5086, 0.9397], ["B", 0.5626, 0.8148, 0.5542], ["Si", 0.7128, 0.062, 0.3234], ["N", 0.6785, 0.5374, 0.1991], ["Si", 0.9306, 0.9488, 0.6928], ["O", 0.4726, 0.4126, 0.008], ["N", 0.6427, 0.3283, 0.1492], ["B", 0.6853, 0.5829, 0.5556], ["Si", 0.4027, 0.4648, 0.895], ["N", 0.5926, 0.5702, 0.4571], ["O", 0.8265, 0.9753, 0.0312], ["N", 0.3895, 0.919, 0.9029], ["N", 0.8465, 0.6158, 0.7905], ["N", 0.9798, 0.8257, 0.9439], ["Si", 0.6402, 0.0344, 0.5703], ["O", 0.9641, 0.1333, 0.9639], ["B", 0.7949, 0.6553, 0.9144], ["N", 0.6796, 0.5132, 0.6651], ["Si", 0.4824, 0.6585, 0.4942], ["N", 0.6929, 0.5701, 0.8934], ["B", 0.3328, 0.1793, 0.1033], ["N", 0.3508, 0.5984, 0.4826], ["B", 0.7115, 0.4267, 0.1644], ["Si", 0.1642, 0.1653, 0.2733], ["Si", 0.1383, 0.3002, 0.0812], ["Si", 0.5012, 0.3413, 0.1268], ["N", 0.6662, 0.887, 0.5705], ["O", 0.2477, 0.0664, 0.8038], ["B", 0.934, 0.1103, 0.3281], ["N", 0.0656, 0.0059, 0.7313], ["N", 0.5568, 0.7342, 0.8736], ["O", 0.512, 0.8319, 0.1863], ["B", 0.4206, 0.3467, 0.3426], ["B", 0.7948, 0.7281, 0.3271], ["O", 0.2521, 0.7767, 0.4935], ["N", 0.4782, 0.5625, 0.8249], ["B", 0.2066, 0.1696, 0.5108], ["Si", 0.6377, 0.0718, 0.8356], ["N", 0.4512, 0.2031, 0.1264], ["Si", 0.4563, 0.6976, 0.7674], ["N", 0.0854, 0.8798, 0.3552], ["Si", 0.794, 0.8103, 0.5312], ["O", 0.9115, 0.3373, 0.942], ["Si", 0.8925, 0.6654, 0.6601], ["O", 0.6635, 0.0906, 0.6994], ["B", 0.8449, 0.111, 0.5076], ["B", 0.1074, 0.9876, 0.306], ["B", 0.067, 0.1284, 0.695], ["N", 0.2049, 0.622, 0.6307], ["O", 0.732, 0.1404, 0.9124], ["N", 0.3104, 0.843, 0.2654], ["N", 0.8662, 0.6408, 0.0375], ["Si", 0.8339, 0.1102, 0.0094], ["N", 0.6758, 0.7264, 0.3028], ["N", 0.4965, 0.0868, 0.8765], ["N", 0.6154, 0.9308, 0.8692], ["N", 0.0291, 0.317, 0.1582], ["N", 0.7278, 0.1007, 0.4712], ["N", 0.5028, 0.0757, 0.536], ["B", 0.3267, 0.9702, 0.2703], ["Si", 0.5833, 0.8312, 0.3138], ["O", 0.8425, 0.0502, 0.2851], ["B", 0.4187, 0.3038, 0.7258], ["Si", 0.0003, 0.2471, 0.8913], ["O", 0.9819, 0.809, 0.173], ["B", 0.5945, 0.4317, 0.6771], ["Si", 0.3575, 0.0626, 0.8977], ["N", 0.7723, 0.6677, 0.5596], ["Si", 0.3999, 0.7525, 0.1891], ["N", 0.3172, 0.129, 0.5033], ["Si", 0.2428, 0.6097, 0.044], ["N", 0.7587, 0.7802, 0.9099], ["N", 0.8786, 0.6531, 0.2838], ["N", 0.4552, 0.6239, 0.2509], ["O", 0.647, 0.9462, 0.3338], ["O", 0.1078, 0.7051, 0.7838], ["N", 0.2391, 0.2339, 0.1636], ["N", 0.1357, 0.3024, 0.9324], ["N", 0.8306, 0.4343, 0.1477], ["N", 0.2598, 0.5464, 0.19], ["B", 0.1636, 0.9865, 0.7997], ["B", 0.5093, 0.1214, 0.2027], ["B", 0.3871, 0.5258, 0.2295], ["N", 0.6336, 0.1292, 0.2142], ["Si", 0.0946, 0.4957, 0.606], ["Si", 0.2073, 0.4007, 0.845], ["N", 0.2246, 0.0307, 0.2885], ["Si", 0.4304, 0.1187, 0.408], ["O", 0.191, 0.884, 0.8688], ["N", 0.1883, 0.4542, 0.4991], ["O", 0.0078, 0.208, 0.7556], ["N", 0.5197, 0.3538, 0.6884], ["B", 0.3046, 0.4889, 0.4741], ["Si", 0.603, 0.6003, 0.3022], ["B", 0.5029, 0.9612, 0.8865], ["Si", 0.8996, 0.3278, 0.0903]]}, "run_times": ["r²SCAN and HSE06 on the channel's crystal in our DFT code (8 atoms): 279 s on 16 vCPUs (AMD EPYC).", "melt, quench and vibrations of the glass with PET-MAD, 6 runs (138 atoms): 3,521 to 3,657 s each on 4 vCPUs (AMD EPYC).", "r²SCAN relaxation of the glass in our DFT code, with no result, 2 runs: 239 to 408 s each on 16 vCPUs (AMD EPYC, Intel Xeon).", "r²SCAN relaxation of the glass in our DFT code, 4 runs (138 atoms): 131 to 384 s each on 16 vCPUs (AMD EPYC, Intel Xeon).", "levels of the glass in our DFT code, once with HSE06 and twice with dielectric-dependent PBE0, 4 runs (138 atoms): 196 to 480 s each on 16 vCPUs (AMD EPYC, Intel Xeon).", "melt and quench of the insulator on the channel with PET-MAD, 10 runs (290 atoms): 763 to 4,277 s each on 16 vCPUs (AMD EPYC, Intel Xeon).", "r²SCAN relaxation of the stack in our DFT code, 10 runs (290 atoms): 291 to 980 s each on 16 vCPUs (AMD EPYC, Intel Xeon)."]}